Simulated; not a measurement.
{"formula": "Sr2Cu2SbAs", "space_group": "P-6m2", "property": "electric field gradients and quadrupole couplings", "method": {"name": "r²SCAN", "program": "dft", "known_error": "In our tests on 74 crystals, 83 quadrupole couplings of various elements lay typically 10% from the measured ones, and within 25% four times in five, though small ones can be far off."}, "notes": ["The gradients are for atoms at rest. Vzz is the tensor's principal value of largest size. A coupling is the size of eQVzz/h, for the isotope's tabulated quadrupole moment Q (Stone, IAEA, INDC(NDS)-0833, 2021). A site's number counts its element's sites in the structure's order.", "Spin–orbit coupling is left out, which can move the gradients at and beside Sb. In our tests it moved some heavy elements' by next to nothing, and Bi's in Bi₂Se₃ by over half."], "caution": "Some of these results are doubtful; see the notes after them.", "structure": {"cell": {"a": 4.387, "c": 8.731}, "sites": [["Sr", "2g", 0, 0, 0.2403], ["Cu", "1c", "1/3", "2/3", 0], ["Cu", "1f", "2/3", "1/3", 0.5], ["Sb", "1d", "1/3", "2/3", 0.5], ["As", "1e", "2/3", "1/3", 0]], "relaxed_in": "r²SCAN", "starting_structure": "a calculated one from the Open Quantum Materials Database"}, "values": {"sites": {"Sr": {"Vzz_1e21_V_per_m2": -1.25, "asymmetry": 0.0, "isotope": "87Sr", "quadrupole_coupling_size_MHz": 9.18, "highest_NQR_line_MHz": 1.53}, "Cu1": {"Vzz_1e21_V_per_m2": 8.7, "asymmetry": 0.0, "Vzz_axis": "along c", "isotope": "63Cu", "quadrupole_coupling_size_MHz": 46.3, "highest_NQR_line_MHz": 23.1}, "Cu2": {"Vzz_1e21_V_per_m2": 9.94, "asymmetry": 0.0, "Vzz_axis": "along c", "isotope": "63Cu", "quadrupole_coupling_size_MHz": 52.9, "highest_NQR_line_MHz": 26.4}, "Sb": {"Vzz_1e21_V_per_m2": -0.33, "asymmetry": 0.0, "isotope": "121Sb", "quadrupole_coupling_size_MHz": 4.29, "highest_NQR_line_MHz": 1.29}, "As": {"Vzz_1e21_V_per_m2": -8.3, "asymmetry": 0.0, "isotope": "75As", "quadrupole_coupling_size_MHz": 62.4, "highest_NQR_line_MHz": 31.2}}}, "ground_state": {"method": "r²SCAN", "program": "dft", "energy_above_hull_meV_per_atom": 21, "magnetic_order": "none"}, "notes_on_the_results": {"notes": ["By Löwdin's projections, Cu1's d orbitals hold 9.78 electrons, and dxy + dx²−y² − (dxz + dyz)/2 − dz² is −0.02, with z along the axis of Vzz; Cu2's d orbitals hold 9.79 electrons, and dxy + dx²−y² − (dxz + dyz)/2 − dz² is −0.03, with z along the axis of Vzz. These counts move charge from anions to cations, so they compare only between sites with like neighbours, and to about 0.03 electron. A positive imbalance makes Vzz more positive, but uneven p orbitals, which aren't counted, often outweigh it.", "At Sr, Sb and As, a coarser mesh of k-points may change the gradient by up to a quarter, or by 0.04 × 10²¹ V/m² where it is small.", "The remaining notes are on the crystal's structure and ground state.", "The ground state's bands, in r²SCAN, touch or overlap only slightly, and that functional can close a real gap.", "Spin–orbit coupling takes the ground state's density of states at the Fermi level from 0.04 to 0.09 per eV per atom."]}, "run_times": {"this_property": ["r²SCAN single point with electric field gradients (6 atoms, 3,610 k-points): 16 s on 16 vCPUs (AMD EPYC).", "r²SCAN single point with electric field gradients (6 atoms, 1,800 k-points): 40 s on 4 vCPUs (AMD EPYC).", "r²SCAN single point (6 atoms, 726 k-points): 22 s on 4 vCPUs (AMD EPYC).", "Together these used 8.4 vCPU-minutes."]}}